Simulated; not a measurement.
{"title": "Si dissolved in Ni₂Al₃", "series": ["Guests in Ni₂Al₃, on the Al site", "Guests in Ni₂Al₃, on the Ni site", "Si in intermetallic compounds, on a host atom's site"], "method": "Plane-wave PAW DFT in our DFT code, in a neutral periodic cell of the ideal crystal, of fixed size, at 0 K, with no zero-point energy or spin–orbit coupling. The learned potential PET-MAD-S 1.6 proposed starting structures, and gives none of the values. r²SCAN relaxed them with quicker settings: a 2×2×2 k-mesh, a smearing of 0.2 eV, coarser grids, larger cores for a host's late metals, and plane waves that fade out around 390 eV. r²SCAN's energies are single points at those structures, on a 6×6×6 mesh (interpolated from a coarser one) with that cutoff at 510 eV and a search for lower electronic and magnetic states, and are extrapolated from a smearing of 0.1 eV to none. PBEsol, RPBE and optB86b-vdW gave single points on the coarse mesh, with spin only where r²SCAN has moments and with those structures stretched to each one's own lattice, and take r²SCAN's correction for the mesh.", "definitions": "A solution energy is that of putting one guest atom in the crystal, and is positive where that costs energy. The guest comes from diamond-cubic Si. A removed host atom goes to a reservoir at either of two limits. Each is where the host meets that pure element (face-centred cubic Ni; face-centred cubic Al) or, if that comes first, where the other element's vacancies cost nothing. Each method has its own limits, which are named as in r²SCAN. These are outer bounds, which ignore antisites, the host's other compounds and any that the guest would form. A relaxation volume is by how much the defect would swell the crystal at a fixed shape (which the bulk modulus also assumes), from the cell's pressure. The strain energy is roughly what that swelling would take off the solution energy, and hasn't been taken off. A route's highest saddle includes the making of any vacancy, and so is its activation energy in equilibrium, along its easiest direction. Routes and sites that aren't listed aren't compared, and may be lower.", "known_errors": "These solution energies haven't been checked against measurements. In compounds, activation energies were on average 51% off the measured ones, and 9 of 10 were too high. That misses our mark for the values. In tests, a final mesh 1.6 times as dense moved 9 solution energies by 0.03 eV on average (0.9% of their size, and 0.06 eV at most). Cells of twice the size moved 15 solution energies by 0.05 eV on average (1.4% of their size, and 0.19 eV at most). VASP in our DFT code's place moved 9 solution energies by 0.01 eV on average (0.3% of their size, and 0.03 eV at most).", "doubts": ["Some of these results are doubtful; see the notes after them."], "host": {"name": "Ni₂Al₃", "structure": "Ni₂Al₃ type", "space_group": "P-3m1 (164)", "r²SCAN lattice constants, Å": [4.005, 4.005, 4.869], "r²SCAN bulk modulus, GPa": 145, "supercell": "90 sites, at least 11.96 Å from their images", "formation energy, eV per atom": {"r²SCAN": -0.64, "PBEsol": -0.62, "RPBE": -0.6, "optB86b-vdW": -0.62}, "r²SCAN mean Bader charges, e": {"Ni": -2.75, "Al": 1.83}, "r²SCAN chemical potentials, in eV from the pure elements'": {"Ni-rich": {"Ni": 0.0, "Al": -1.06}, "Al-rich": {"Ni": -1.6, "Al": 0.0}}}, "sites": {"on the Ni site": {"solution energy, eV": {"against pure Ni": {"r²SCAN": 1.73, "PBEsol": 1.63, "RPBE": 1.69, "optB86b-vdW": 1.78}, "Ni-rich": {"r²SCAN": 1.73, "PBEsol": 1.63, "RPBE": 1.69, "optB86b-vdW": 1.78}, "Al-rich": {"r²SCAN": 0.13, "PBEsol": 0.08, "RPBE": 0.2, "optB86b-vdW": 0.24}}, "agreement": "r²SCAN, PBEsol, RPBE and optB86b-vdW put its value against pure Ni from 1.63 to 1.78 eV, a spread of 9% of r²SCAN's value.", "in r²SCAN": {"guest's nearest atoms' distances, Å": {"Al": [2.5, 2.55, 2.55, 2.55, 2.56, 2.71, 2.71, 2.71], "Ni": [2.56, 2.56, 2.56]}, "guest's Bader charge, e": -1.94, "guest's Bader volume, Å³": 23.7, "guest's moment, μB": 0.0, "relaxation volume, Å³": 5.8, "those distances in the perfect crystal, Å": {"Al": [2.42, 2.42, 2.42, 2.42, 2.44, 2.52, 2.52, 2.52], "Ni": [2.72, 2.72, 2.72]}, "guest's distance from the site, Å": 0.07, "largest move of a host atom, Å": 0.16, "strain energy of the fixed cell, eV": 0.01, "atoms around the guest (x y z from it, Å)": "Al 0.00 0.00 -2.50; Al 2.11 1.22 -0.75; Al 0.00 -2.44 -0.75; Al -2.11 1.22 -0.75; Ni 1.91 -1.11 -1.29; Ni 0.00 2.21 -1.29; Ni -1.91 -1.11 -1.29; Al 0.00 0.00 2.56; Al 2.14 -1.23 1.12; Al 0.00 2.47 1.12; Al -2.14 -1.23 1.12"}}, "on the Al site": {"solution energy, eV": {"against pure Al": {"r²SCAN": 0.08, "PBEsol": -0.12, "RPBE": 0.12, "optB86b-vdW": 0.11}, "Ni-rich": {"r²SCAN": -0.98, "PBEsol": -1.16, "RPBE": -0.88, "optB86b-vdW": -0.91}, "Al-rich": {"r²SCAN": 0.08, "PBEsol": -0.12, "RPBE": 0.12, "optB86b-vdW": 0.11}}, "agreement": "r²SCAN, PBEsol, RPBE and optB86b-vdW put its value against pure Al from -0.12 to 0.12 eV, a spread of 300% of r²SCAN's value, and differ on its sign.", "in r²SCAN": {"guest's nearest atoms' distances, Å": {"Ni": [2.35, 2.35, 2.35, 2.35, 2.35, 2.35], "Al": [2.89, 2.89, 2.89, 2.89, 2.89, 2.89]}, "guest's Bader charge, e": 0.15, "guest's Bader volume, Å³": 14.1, "guest's moment, μB": 0.0, "relaxation volume, Å³": -3.0, "those distances in the perfect crystal, Å": {"Ni": [2.42, 2.42, 2.42, 2.42, 2.42, 2.42], "Al": [2.88, 2.88, 2.88, 2.88, 2.88, 2.88]}, "guest's distance from the site, Å": 0.0, "largest move of a host atom, Å": 0.07, "strain energy of the fixed cell, eV": 0.0, "atoms around the guest (x y z from it, Å)": "Ni 0.00 2.25 0.70; Ni 1.94 -1.12 0.70; Ni 1.94 1.12 -0.70; Ni 0.00 -2.25 -0.70; Ni -1.94 -1.12 0.70; Ni -1.94 1.12 -0.70; Al 2.01 1.16 1.73; Al 0.00 -2.32 1.73; Al 0.00 2.32 -1.73; Al 2.01 -1.16 -1.73; Al -2.01 1.16 1.73; Al -2.01 -1.16 -1.73", "each Wyckoff site's energy over the lowest, with the quicker settings, eV": [["1a", 0.0], ["2d", 0.02]]}}}, "compared": {"Ni-rich": {"lowest of these sites": {"r²SCAN": "Al site", "PBEsol": "Al site", "RPBE": "Al site", "optB86b-vdW": "Al site"}, "each route's highest saddle over the guest on its lowest site, eV": {"by Ni vacancies": {"r²SCAN": 7.6, "PBEsol": 7.38, "RPBE": 6.86, "optB86b-vdW": 7.12}, "by Al vacancies": {"r²SCAN": 3.17, "PBEsol": 3.0, "RPBE": 2.68, "optB86b-vdW": 2.77}}, "lowest of these routes": {"r²SCAN": "by Al vacancies", "PBEsol": "by Al vacancies", "RPBE": "by Al vacancies", "optB86b-vdW": "by Al vacancies"}}, "Al-rich": {"lowest of these sites": {"r²SCAN": "Al site", "PBEsol": "Al site", "RPBE": "Al site", "optB86b-vdW": "Al site"}, "each route's highest saddle over the guest on its lowest site, eV": {"by Ni vacancies": {"r²SCAN": 3.34, "PBEsol": 3.23, "RPBE": 2.89, "optB86b-vdW": 3.0}, "by Al vacancies": {"r²SCAN": 4.23, "PBEsol": 4.04, "RPBE": 3.67, "optB86b-vdW": 3.8}}, "lowest of these routes": {"r²SCAN": "by Ni vacancies", "PBEsol": "by Ni vacancies", "RPBE": "by Ni vacancies", "optB86b-vdW": "by Ni vacancies"}}}, "notes_on_the_results": {"doubts": ["The route by Ni vacancies has doubts, which its own record lists."]}, "run_times": ["r²SCAN relaxation of the perfect supercell, in our DFT code (90 atoms): 26 s on 16 vCPUs (AMD EPYC).", "r²SCAN single points at the full cutoff, on the fine mesh with a search for lower electronic states, and on the coarse mesh, in our DFT code, 3 runs (90 atoms): 25 to 30 s each on one H100.", "single points in PBEsol, RPBE, optB86b-vdW, in our DFT code, 3 runs (90 atoms): 9 to 12 s each on one H100.", "relaxations of a reference crystal or molecule in each functional, in our DFT code, 8 runs (1 to 8 atoms): 6 to 34 s each on 8 vCPUs (AMD EPYC, Intel Xeon).", "a search for single sites' forms with the learned potential PET-MAD-S 1.6, which only proposes structures, 2 runs (90 atoms): 63 to 116 s each on 4 vCPUs (AMD EPYC).", "r²SCAN relaxations of one site, in our DFT code, 2 runs (90 atoms): 38 to 50 s each on 8 vCPUs (AMD EPYC 9755)."]}